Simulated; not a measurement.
{"formula": "Pd4Cu4Au3", "space_group": "Immm", "property": "optical response and colour of a metal", "method": {"name": "r²SCAN", "program": "dft", "known_error": "In our tests on 21 metals, its reflectance near 633 nm missed the measured one by 4 percentage points in the median, but by 19 to 28 in copper, TiN and AuAl₂, and in an earlier test by 38 in VN."}, "notes": ["The spectrum is that of independent particles, without local fields or spin–orbit coupling. The free electrons' damping isn't calculated, but taken as 0.1 eV. The transitions between bands are smeared by 0.1 eV, and their lifetimes, which would smooth peaks and dips, are left out.", "A reflectance is a flat surface's at normal incidence, and the colour is that of its mirror reflection in daylight. They and ε are means over polarisations. The film is free-standing and has that mean ε, and the sunlight is AM1.5G. The sphere is far smaller than the wavelength, and a value for a range is a mean over photon energy.", "r²SCAN puts the filled d bands of Cu and Au too high, so any transitions from them begin too low, in a true metal by some tenths of an eV.", "The lowest plasmon is taken as the first energy at which ε₁ rises through zero with an ε₂ under 2, or under 5 if that zero is sharp."], "values": {"unscreened_plasma_energy_of_free_electrons_eV": 6.19, "least_unscreened_plasma_energy_over_polarisations_eV": 5.44, "polarisation_of_plasmon_and_onset": "along a", "lowest_plasmon_eV": null, "interband_onset_eV": null, "reflectance_percent": {"450 nm": 52, "550 nm": 58, "633 nm": 64, "650 nm": 65}, "permittivity_at_633_nm": {"ε1": -9.0, "ε2": 15}, "interband_ε2": {"0.5 eV": 61, "0.75 eV": 24, "1 eV": 25, "1.25 eV": 23, "1.5 eV": 21, "2 eV": 14, "3 eV": 9.6, "5 eV": 5.2}, "plasmonic_quality_−ε1/ε2_at_633_nm": 0.6, "colour_CIELAB": {"L*": 81, "a*": 2, "b*": 6, "C*": 6}, "sunlight_absorbed_by_an_opaque_piece_percent": 33, "daylight_through_a_10_nm_film_percent": 31, "width_of_hyperbolic_range_eV": 0.0, "absorption_of_a_small_sphere_in_water_um2_per_um3": {"400 to 700 nm": 22, "700 to 1350 nm": 4.9}, "mean_interband_ε2_from_800_to_2500_nm": 26}, "structure": {"cell": {"a": 2.807, "b": 3.65, "c": 31.089}, "sites": [["Pd", "4i", 0, 0, 0.1888], ["Pd", "4i", 0, 0, 0.4499], ["Cu", "4i", 0, 0, 0.0926], ["Cu", "4i", 0, 0, 0.2707], ["Au", "2a", 0, 0, 0], ["Au", "4i", 0, 0, 0.3618]], "relaxed_in": "r²SCAN", "starting_structure": "a calculated one from the Alexandria database"}, "ground_state": {"method": "r²SCAN", "program": "dft", "energy_above_hull_meV_per_atom": 38, "magnetic_order": "none"}, "notes_on_the_results": {"notes": ["The free electrons' plasma energy is 6.19 eV (6.9 along a, 6.2 along b and 5.4 along c). The plasmon is given for light polarised along a, where the crystal conducts best. That polarisation's ε₁ first rises through zero at 7.01 eV, but with an ε₂ of 3.4 that is too damped to count as a plasmon. With such a loss a zero counts only if its width is under a fifth of its energy, and this one's width is more than that energy. That polarisation has no plasmon up to 24 eV.", "For light polarised along a, the ε₂ of the transitions between bands is already over 1 at 0.3 eV, the lowest energy that is looked at, so no onset is given.", "At 633 nm, depending on the polarisation, it reflects 61% along a, 64% along b and 66% along c, a contrast of 5 points.", "The absorption of a small sphere of it in water has no strong, clear peak between 0.5 and 5 eV, but rises to 86 μm² per μm³ by 5 eV. The sphere's plasmon needs ε₁ near −3.5 and a small ε₂.", "From 6.63 eV to 7.01 eV, ε₁ is negative for one polarisation and positive for another. But to count as hyperbolic it has to be larger in size than ε₂ in both, and no such range is 0.05 eV wide. Within that stretch it comes nearest at 6.79 eV, where ε is −0.18 + 3.5i along a, 0.18 + 3.5i along b and −0.03 + 3.4i along c."]}, "run_times": {"this_property": ["r²SCAN single point with independent-particle optics (11 atoms, 384 k-points, 192-point k-mesh for the optics, 178 bands, k·p interpolation between the k-points): 4.8 min on 4 vCPUs (AMD EPYC)."]}}